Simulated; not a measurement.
{"formula": "PbF2", "space_group": "Fm-3m", "property": "relaxed structure and ground state", "method": {"name": "r²SCAN", "program": "dft", "spin_orbit_shift_from": {"band gap": "r²SCAN+SOC", "formation energy": "r²SCAN+SOC"}, "in_general": "The crystal is relaxed with density functional theory in a plane-wave PAW code, using r²SCAN, a meta-GGA functional, with spin. DFT starts from a learned potential's guess (PET-MAD or PET-OMat) where that lies near the starting structure, and from the starting structure too where the guess goes far. A few collinear magnetic orders are tried wherever a moment survives, and the relaxation keeps the starting symmetry unless such an order lowers it. All this is at 0 K, for perfectly ordered crystals, without zero-point energy, spin–orbit coupling, a Hubbard U or long-range dispersion forces."}, "structure": {"cell": {"a": 5.921}, "sites": [["Pb", "4a", 0, 0, 0], ["F", "8c", 0.25, 0.25, 0.25]], "relaxed_in": "r²SCAN", "starting_structure": "a measured one from the Crystallography Open Database", "before_relaxation": {"space_group": "Fm-3m", "cell": {"a": 5.94}, "sites": [["Pb", "4a", 0, 0, 0], ["F", "8c", 0.25, 0.25, 0.25]]}}, "values": {"volume_Å3_per_atom": 17.3, "density_g_per_cm3": 7.84, "formation_energy_eV_per_atom": -2.557, "cohesive_energy_eV_per_atom": 4.08, "band_gap_eV": 4.93, "least_direct_gap_eV": 5.07, "formation_energy_with_spin_orbit_eV_per_atom": -2.428, "band_gap_with_spin_orbit_eV": 4.52, "magnetic_order": "none"}, "measured": ["Measured at an unlisted temperature: a = 5.940 Å (Achary and Tyagi, Powder Diffraction, 2005; COD 9014557). The relaxed volume is 1.0% smaller."], "notes_on_the_results": {"notes": ["Relaxed PbF₂: space group Fm-3m, 3 atoms in the primitive cell, 17.30 Å³ per atom, 7.84 g/cm³", "Neighbours: Pb has 8 F at 2.56 Å [PbF₈ cube]. F has 4 Pb at 2.56 Å.", "Formation energy: −2.557 eV per atom, from fcc Pb (space group Fm-3m) and F₂ molecules.", "Magnetism: no moments survive from a start with parallel spins.", "Band gap (r²SCAN): 4.93 eV, indirect, from W to X. The least direct gap is 5.07 eV, at X.", "Band gap in r²SCAN, with spin–orbit coupling: 4.52 eV, against 4.93 eV without it. With it the least direct gap is 4.66 eV.", "In r²SCAN the coupling raises the formation energy by 0.129 eV per atom, to −2.428."]}, "run_times": {"this_calculation": ["r²SCAN single point, 2 runs (3 atoms): 1 s (5×5×5 k-mesh) and 3 s (6×6×6 k-mesh, spin-polarised) on 4 vCPUs.", "r²SCAN relaxation, 2 runs (3 atoms): 3 s (6×6×6 k-mesh, 4 steps) and 3 s (9×9×9 k-mesh, 2 steps) on 4 vCPUs (Intel Xeon).", "r²SCAN single point with band energies, 2 runs (3 atoms, 6×6×6 k-mesh): 2 s (bands at 47 k-points) and 2 s (bands at 9 k-points) on 4 vCPUs (Intel Xeon).", "r²SCAN+SOC single point with band energies, 2 runs (3 atoms, 5×5×5 k-mesh): 3 s (bands at 9 k-points) and 9 s (with a search for the band edges over many further k-points) on 4 vCPUs.", "Together these used 1.7 vCPU-minutes."]}}